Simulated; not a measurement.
{"formula": "TlCu3Co4O12", "space_group": "Im-3", "property": "spin–orbit splittings at the band edges", "method": {"name": "r²SCAN with spin–orbit coupling", "program": "dft", "known_error": "In our tests on 11 semiconductors with no atom heavier than tellurium, r²SCAN's split-off energies were typically 5% under the measured ones (in Carrier and Wei, arXiv:cond-mat/0403409), while its gaps are usually too narrow, and its spin splittings have had only one test against measurement (Sakano et al., arXiv:1205.3005)."}, "notes": ["The bands, and so the gap, were made self-consistent with spin–orbit coupling, with no atom moved.", "The crystal has an inversion, which with time reversal keeps every level twofold, so no band's spins are split.", "The remaining notes are on the crystal's structure and ground state.", "r²SCAN binds monovalent Cu in oxides too weakly against divalent Cu and the metal, by about 0.1 eV for each Cu atom in our test against measurement. So it makes Cu₂O unstable against CuO and Cu, though the real one is stable.", "In a compound of low-spin Fe, Co or Ni without moments, the gap in r²SCAN+U can be too wide as well as too narrow."], "caution": "The crystal's structure or ground state is in some doubt; see the notes after the results.", "values": {"r²SCAN_gap_without_the_coupling_eV": 0.37, "r²SCAN_gap_with_the_coupling_eV": 0.34, "valence_top_at": "Γ", "conduction_bottom_at": "Γ", "valence_split_off_energy_eV": 0.042, "valence_spin_splitting_meV": 0, "valence_spin_splitting_coefficient_α_eV_Å": 0, "conduction_spin_splitting_meV": 0, "conduction_spin_splitting_coefficient_α_eV_Å": 0}, "structure": {"cell": {"a": 7.102}, "sites": [["Tl", "2a", 0, 0, 0], ["Cu", "6b", 0, 0.5, 0.5], ["Co", "8c", 0.25, 0.25, 0.25], ["O", "24g", 0, 0.1744, 0.3078]], "relaxed_in": "r²SCAN+U (U = 2.3 eV on Co)", "starting_structure": "a calculated one from the Alexandria database"}, "ground_state": {"method": "r²SCAN+U", "program": "dft", "energy_above_hull_meV_per_atom": 51, "magnetic_order": "none"}, "notes_on_the_results": {"notes": ["Without the coupling, the valence edge at Γ is a threefold level. With it, the edge there is fourfold, counting spins, and a twofold level lies 42 meV lower, which is the split-off energy.", "Without the coupling, the conduction edge at Γ is a threefold level. With it, the second pair of levels there lies under 1 meV higher than the first, and the third 47 meV higher. The closest fit to one threefold level has a split-off energy of 47 meV, with the reverse of the coupling's sign in p orbitals. That doesn't count as a value, since without the coupling another level lies 455 meV higher, and the coupling here may be strong enough to mingle the two.", "The remaining notes are on the crystal's structure and ground state.", "One compound that might be among its lowest competing phases, Cu₅Co₁₉O₃₂ (structure by analogy, space group R3m, with 56 atoms in its primitive cell), went uncalculated, so the energy above the hull may be too low."]}, "run_times": {"this_property": ["r²SCAN single point, 2 runs (20 atoms): 8 s (4×4×4 k-mesh) and 14 s (6×6×6 k-mesh) on 4 vCPUs (Intel Xeon).", "r²SCAN single point with band energies (20 atoms, 5×5×5 k-mesh, bands at 59 k-points): 12 s on 16 vCPUs (Intel Xeon).", "r²SCAN single point with band energies (20 atoms, 5×5×5 k-mesh, bands at 2 k-points): 11 s on 4 vCPUs (Intel Xeon).", "r²SCAN+SOC single point with band energies (20 atoms, 5×5×5 k-mesh, with a search for the band edges over many further k-points): 15 s on 16 vCPUs (Intel Xeon).", "Together these used 9.4 vCPU-minutes."]}}